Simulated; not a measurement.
{"formula": "C5H4AgF3N2O3S", "space_group": "C2/c", "property": "relaxed structure and formation energy", "method": {"name": "r²SCAN+rVV10", "program": "dft", "known_error": "On molecular and organic crystals with hydrogen in our tests, none with a Hubbard U, it put 14 formation energies 0.1 eV per atom below their measured enthalpies, and made volumes 5% too small, on average. Its competing phases and elements may have used any of our builds. Put on one zero, their energies agreed within 0.13 meV per atom in nine of ten, but about one magnetic run in fifty ended in another state."}, "notes": ["The hull is built from a list of measured and predicted phases of these elements, in the same method. Most of those were relaxed by a learned potential and then loosely by DFT, which in a few left the potential's cell as it was.", "In our tests the cohesive energies of 22 transition metals missed by 0.4 eV per atom on average, and a compound carries its elements' errors in proportion.", "The formation energy leaves out zero-point energy, which matters with so much hydrogen.", "An organic compound can lie far above the hull and still keep, since its bonds change only over high barriers.", "The groups are judged by their atoms' distances, and leave out bonds to metals.", "A label such as C1 counts that element's sites, in the structure's order.", "The formation energy is relative to fcc Ag, graphite, O₂ molecules, N₂ molecules, H₂ molecules, orthorhombic S₈ and F₂ molecules.", "r²SCAN+rVV10 puts Cu's and Ag's filled d levels too high, so such a compound's gap is typically 0.6 to 1.1 eV too narrow, and can close."], "values": {"formation_energy_eV_per_atom": -0.605, "energy_above_hull_meV_per_atom": 325, "cohesive_energy_eV_per_atom": 4.55, "band_gap_eV": 1.85, "gap_is_direct": true, "least_direct_gap_eV": 1.85, "density_g_per_cm3": 2.57, "volume_Å3_per_atom": 11.46, "magnetic_order": "none", "covalent_groups_of_non_metals_per_formula_unit": {"CF3O3S": 1, "C4H4N2": 1}, "dimensions_of_bonding": 1, "is_polar": false, "nearest_neighbours_Å": {"C–H": 1.08, "C–F": 1.33, "C–N": 1.33, "O–S": 1.44, "Ag–N": 2.18}, "neighbours": {"Ag": "2 N at 2.18 and 2.22 Å, 3 O (1 at 2.43, 1 at 2.64 and 1 at 3.01 Å) and 2 Ag at 3.09 Å [2 more N at 2.99 to 3.00 Å]", "C1": "3 F (1 at 1.33 and 2 at 1.34 Å) and 1 S at 1.85 Å", "C2 and C4": "1 H at 1.08 Å and 2 C at 1.38 to 1.39 Å (C–C–C 117 to 118°)", "C3 and C5": "1 H at 1.08 Å, 1 N at 1.33 Å and 1 C at 1.39 Å (N–C–C 122 to 123°)", "O1": "1 S at 1.44 Å", "O2": "1 S at 1.46 Å and 2 Ag at 2.64 and 3.01 Å", "O3": "1 S at 1.46 Å and 1 Ag at 2.43 Å (S–O–Ag 115°)", "N1 and N2": "1 C at 1.33 Å, 1 N at 1.33 Å (C–N–N 120°) and 1 Ag at 2.18 to 2.22 Å", "H1, H2, H3 and H4": "1 C at 1.08 Å", "S": "3 O (1 at 1.44 and 2 at 1.46 Å) and 1 C at 1.85 Å", "F1, F2 and F3": "1 C at 1.33 to 1.34 Å"}, "shortest_distances_of_other_pairs_Å": {"Ag–C": 3.12, "Ag–F": 3.22, "Ag–S": 3.33}, "lowest_mixture_of_other_formulas": [{"formula": "NH4(HF)3F", "space_group": "R3c", "share_of_atoms": 0.361, "formation_energy_eV_per_atom": -1.365, "structure_is_from": "the Materials Project"}, {"formula": "CO2", "space_group": "Pa-3", "share_of_atoms": 0.237, "formation_energy_eV_per_atom": -1.384, "structure_is_from": "the Materials Project"}, {"formula": "C", "share_of_atoms": 0.175}, {"formula": "N2", "space_group": "P4_2/mnm", "share_of_atoms": 0.075, "formation_energy_eV_per_atom": -0.047, "structure_is_from": "the Materials Project"}, {"formula": "AgS2", "space_group": "Pa-3", "share_of_atoms": 0.053, "formation_energy_eV_per_atom": -0.093, "structure_is_by_analogy": true}, {"formula": "Ag2S", "space_group": "P2_1/c", "share_of_atoms": 0.053, "formation_energy_eV_per_atom": -0.107, "structure_is_from": "the Materials Project"}, {"formula": "CF4", "space_group": "C2/c", "share_of_atoms": 0.047, "formation_energy_eV_per_atom": -2.036, "structure_is_from": "the Materials Project"}], "energy_above_that_mixture_meV_per_atom": 325}, "structure": {"cell": {"a": 17.877, "b": 5.166, "c": 18.887, "beta": 92.52}, "sites": [["Ag", "8f", 0.219, 0.1046, 0.2145], ["C", "8f", 0.0403, 0.1917, 0.6308], ["C", "8f", 0.119, 0.1737, 0.4233], ["C", "8f", 0.1313, 0.1959, 0.3513], ["C", "8f", 0.1505, 0.0348, 0.959], ["C", "8f", 0.1919, 0.2082, 0.9201], ["O", "8f", 0.1157, 0.4293, 0.0775], ["O", "8f", 0.134, 0.4777, 0.7049], ["O", "8f", 0.1845, 0.1849, 0.6169], ["N", "8f", 0.1722, 0.0255, 0.3171], ["N", "8f", 0.2021, 0.1781, 0.8514], ["H", "8f", 0.0855, 0.3159, 0.4498], ["H", "8f", 0.1092, 0.3527, 0.3186], ["H", "8f", 0.1434, 0.0679, 0.0147], ["H", "8f", 0.2182, 0.3786, 0.9436], ["S", "8f", 0.1281, 0.3797, 0.6326], ["F", "8f", 0.0178, 0.343, 0.8534], ["F", "8f", 0.0263, 0.0947, 0.5658], ["F", "8f", 0.0439, -0.0033, 0.6771]], "relaxed_in": "r²SCAN+rVV10", "before_relaxation": {"source": "a measured one from the Crystallography Open Database", "space_group": "C2/c", "cell": {"a": 19.006, "b": 5.398, "c": 18.737, "beta": 93.59}, "sites": [["Ag", "8f", 0.2188, 0.1177, 0.2109], ["C", "8f", 0.0442, 0.2455, 0.6309], ["C", "8f", 0.1184, 0.1487, 0.4196], ["C", "8f", 0.135, 0.1817, 0.3495], ["C", "8f", 0.1458, 0.0522, 0.9547], ["C", "8f", 0.1886, 0.2082, 0.9178], ["O", "8f", 0.1272, 0.4514, 0.0752], ["O", "8f", 0.1418, 0.4755, 0.703], ["O", "8f", 0.1761, 0.1699, 0.6189], ["N", "8f", 0.1763, 0.0308, 0.3164], ["N", "8f", 0.2036, 0.1687, 0.851], ["H", "8f", 0.0896, 0.2601, 0.4418], ["H", "8f", 0.116, 0.3174, 0.3245], ["H", "8f", 0.1362, 0.0841, 0.0019], ["H", "8f", 0.2076, 0.3471, 0.9413], ["S", "8f", 0.1316, 0.3769, 0.6322], ["F", "8f", 0.0035, 0.399, 0.854], ["F", "8f", 0.0267, 0.1419, 0.5683], ["F", "8f", 0.0416, 0.0629, 0.6793]]}}, "measured": ["The calculation began from the structure of COD 4323128 (doi:10.1021/ic9805022)."], "notes_on_the_results": {"notes": ["DFT reaches this structure both by itself and after a learned potential has taken the relaxation's first steps. No distortion of lower symmetry was looked for, except any that an order of spins or orbitals brings, so the crystal may be unstable against one.", "Its volume ends 9% smaller than in the measured structure from which it began. The calculation leaves out thermal and zero-point expansion.", "Through its 3 O and 2 N, Ag shares corners with 2 Ag (Ag–O–Ag 66°) and 3 S. Through its 3 O, S shares corners with 3 Ag. That count leaves out C and F.", "The strongest bonds, judged by their lengths, form chains, and the shortest contact between those is O–H at 2.28 Å. Between atoms other than H it is F–F at 2.80 Å.", "No other structure of this formula was found to lie lower.", "No moments survive from a start with parallel spins.", "The band gap is direct, at the zone-boundary point k = (1, 0, 0). Here k is in the reciprocal axes of the conventional cell."]}, "run_times": {"relaxation_and_ground_state": ["The learned potential PET-MAD, first guess at the structure, which DFT may not use (76 atoms): 30 s on 4 vCPUs (AMD EPYC).", "r²SCAN+rVV10 single point, 2 runs (76 atoms, 15 k-points, spin-polarised): 25 s each on 16 vCPUs (Intel Xeon).", "r²SCAN+rVV10 relaxation, 4 runs (76 atoms): from 26 s (15 k-points, 2 steps) to 1.7 min (48 k-points, 2 steps) on 16 vCPUs (Intel Xeon), summing to 3.6 min.", "r²SCAN+rVV10 single point with band energies, 2 runs (76 atoms, 15 k-points): 15 s (bands at 5 k-points) and 39 s (bands at 36 k-points) on 16 vCPUs (Intel Xeon).", "Together these used 88 vCPU-minutes."]}}